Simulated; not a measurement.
{"material": "amorphous B₄₀Mo₃₄W₁₆Si₁₀", "nominal_atomic_percent": {"B": 40.0, "Mo": 34.0, "Si": 10.0, "W": 16.0}, "how_its_cells_were_made": "The learned potential PET-MAD-S 1.6 cooled 6 melts of about 100 atoms (starting temperature 4100 to 4500 K) at 110 to 120 K/ps, with its pressure corrected to DFT's, to 45% of their starting temperature, and then to 300 K in a few ps. VASP, in r²SCAN at one k-point, without spin, then relaxed each glass's atoms and volume at 0 K. So fast a quench leaves more disorder than a real glass has, and the composition may really crystallise or unmix.", "cell": "Number 3 of 6. One cell's values scatter about the glass's.", "atoms_in_the_cell": {"B": 40, "Mo": 34, "Si": 10, "W": 16}, "structure": {"method": "A learned potential's quench, relaxed in r²SCAN by VASP.", "cubic_cell_side_angstrom": 10.561, "positions_angstrom": {"B": [[3.02, 5.71, 1.55], [5.46, 4.95, 5.93], [5.14, 7.51, 5.1], [0.61, 0.76, 6.7], [6.78, 4.42, 7.04], [5.67, 2.58, 4.18], [6.69, 7.42, 10.34], [6.91, 5.74, 2.96], [1.99, 6.85, 9.39], [6.13, 7.35, 8.6], [0.32, 4.2, 7.97], [0.64, 10.54, 5.06], [7.82, 0.49, 4.61], [5.74, 1.58, 2.84], [4.76, 0.23, 2.35], [2.15, 9.69, 4.47], [8.77, 8.46, 3.0], [7.39, 2.87, 6.67], [6.4, 6.92, 4.14], [4.31, 6.21, 6.07], [5.34, 9.78, 1.08], [7.11, 7.83, 2.8], [9.4, 4.24, 9.02], [10.19, 8.54, 8.0], [1.97, 3.62, 8.4], [9.05, 1.35, 1.38], [6.36, 8.36, 1.18], [3.63, 9.66, 5.56], [2.76, 5.35, 5.35], [5.77, 1.24, 8.87], [3.25, 9.55, 8.94], [8.21, 4.61, 2.71], [1.71, 4.57, 1.25], [2.84, 8.0, 8.49], [3.4, 4.07, 7.63], [2.0, 1.81, 0.42], [3.07, 2.4, 7.37], [3.28, 6.99, 2.62], [5.26, 6.34, 9.87], [9.61, 5.35, 10.42]], "Mo": [[9.02, 4.68, 6.8], [10.45, 6.45, 8.63], [3.52, 7.9, 0.3], [5.02, 2.85, 6.29], [1.79, 5.11, 3.39], [4.57, 5.38, 3.97], [3.17, 5.14, 10.02], [7.4, 8.88, 4.84], [3.52, 3.31, 1.5], [0.69, 3.56, 10.13], [1.5, 3.57, 6.17], [9.57, 2.13, 7.99], [5.08, 5.26, 8.05], [8.19, 2.22, 3.14], [0.49, 2.61, 2.02], [1.65, 9.18, 6.88], [4.93, 8.54, 3.04], [2.86, 7.6, 4.79], [6.89, 6.62, 6.49], [7.02, 3.01, 8.79], [2.35, 0.83, 2.71], [4.59, 8.27, 7.19], [1.78, 1.12, 8.62], [9.38, 10.06, 6.28], [8.76, 8.55, 9.88], [0.16, 0.41, 0.4], [9.89, 4.02, 4.26], [5.38, 0.35, 4.7], [8.71, 6.44, 4.18], [0.11, 8.38, 4.46], [1.98, 8.9, 2.27], [8.38, 6.75, 1.28], [9.84, 10.56, 3.15], [7.15, 10.22, 2.49]], "Si": [[9.24, 7.47, 6.53], [8.18, 0.78, 9.97], [8.84, 2.07, 5.58], [0.62, 1.97, 4.32], [10.13, 4.93, 1.96], [10.17, 8.62, 1.48], [3.24, 3.02, 4.04], [5.71, 4.23, 10.48], [10.13, 10.44, 8.58], [7.39, 8.83, 7.54]], "W": [[6.91, 0.68, 6.95], [6.14, 9.64, 9.53], [8.43, 3.45, 0.55], [4.22, 0.37, 7.53], [3.44, 0.16, 0.33], [5.96, 1.49, 0.62], [5.36, 6.28, 1.42], [4.01, 2.6, 9.39], [0.61, 6.11, 5.67], [2.55, 6.15, 7.41], [6.15, 3.7, 2.31], [7.15, 4.2, 4.81], [0.88, 6.56, 0.67], [1.18, 8.88, 9.74], [2.57, 1.1, 5.61], [7.71, 5.78, 9.18]]}}, "density": {"method": "The volume that VASP's r²SCAN gave after the learned potential's quench.", "known_error": "Against 31 measured amorphous metals it was 3% high on average, and its root-mean-square error in a change was 9%.", "g_per_cm3": 9.75}, "resistivity": {"method": "Calculated by the Kubo–Greenwood formula, in r²SCAN without spin, by our plane-wave PAW DFT code, at 500 eV on a shifted 3×3×3 mesh. The formula's delta function is broadened to a half-width of 0.1 eV at 1/e of its height. The conductivity is averaged over the axes. The structure is VASP's relaxed one, with no thermal motion, so the temperature enters only by the Fermi function. Spin–orbit coupling, localisation beyond the cell, and a real sample's impurities, voids and surfaces are left out.", "known_error": "It narrowly missed our bar on 93 measured amorphous metals with under 40% of Mn, Fe and Co. It was about 10% low on average, and the root-mean-square error of the logarithm was 26% (32% among films), against 53% for one constant. By a split made afterwards, the 71 that are based on transition metals give 21% against 28%, with 83% of clearly different pairs in the right order, where our bar is 85%. All ten that measure over 300 µΩ cm came out at 0.4 to 0.7 of that. Only one of the 93 held nitrogen, and none was a boride or phosphide of an early transition metal.", "at_300_k_microohm_cm": 165.0, "at_other_broadenings_microohm_cm": {"0.05 eV": 170.0, "0.2 eV": 162.0, "0.4 eV": 154.0}, "notes_on_the_results": {"cautions": ["Among the checked alloys that were calculated at 100 to 200 µΩ cm, one constant did as well as this method (22%), so a small difference from another such alloy may not be real."]}}, "density_of_states": {"method": "Our sums over the same levels, in r²SCAN without spin, by our plane-wave PAW DFT code, each broadened by exp(−x²/s²) with s = 0.15 eV, and counting both spins.", "known_error": "It wasn't checked against measurements. A measured Sommerfeld coefficient is larger than the bare one, by the electrons' coupling to vibrations and spins.", "at_the_fermi_level_per_ev_and_atom": 0.44}, "run_times": ["r²SCAN ground state and Kubo–Greenwood sums in our DFT code (100 atoms): 98 s on 16 vCPUs (AMD EPYC)."]}